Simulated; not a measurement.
{"formula": "Sr2FeMoO6", "space_group": "I4/m", "property": "lattice thermal conductivity", "of": {"temperature_K": 300}, "method": {"name": "harmonic phonons by finite displacements in r²SCAN+U", "program": "Our DFT code for the forces and phonopy 4.13 for the interpolation, with our own scripts for the force constants and sums", "known_error": "In our tests of r²SCAN, 11 of 136 crystals with a measured structure had an imaginary mode, and in 7 crystals whose lowest mode was at 20i to 73i cm⁻¹, VASP's lay within 9 cm⁻¹ of it."}, "notes": ["Those differ slightly, which adds to the error of any difference between the runs, and can by itself fail a check.", "The modes are counted in a larger cell than the crystal's primitive one, and each wave holds several of the crystal's own. So Γ, the zone's boundary and a wave that doubles the cell are here the larger cell's, and no frequency counts as the crystal's value at one of those.", "Wavevectors q are in the reciprocal axes of the conventional cell.", "The remaining notes are on the crystal's structure and ground state.", "The gap in r²SCAN+U may be too narrow, but a U on Mo or W can also open a gap in a crystal that is really a metal.", "r²SCAN+U can choose the wrong magnetic order, or give one to a crystal that really has none."], "caution": "Some of these results are doubtful; see the notes after them.", "structure": {"cell": {"a": 5.608, "c": 7.861}, "sites": [["Sr", "4d", 0, 0.5, 0.25], ["Fe", "2a", 0, 0, 0], ["Mo", "2b", 0, 0, 0.5], ["O", "4e", 0, 0, 0.2583], ["O", "8h", 0.2147, 0.2866, 0]], "relaxed_in": "r²SCAN+U (U = 2.5 eV on Fe and 2.7 eV on Mo)", "starting_structure": "a calculated one from the Materials Project"}, "values": {"conductivity_W_per_m_K": null}, "ground_state": {"method": "r²SCAN+U", "program": "our DFT code", "energy_above_hull_meV_per_atom": 10, "magnetic_order": "antiferromagnetic", "kind_of_order_is_decided_in_this_method": false}, "notes_on_the_results": {"notes": ["No conductivity was calculated, since the Boltzmann equation needs every phonon to be real.", "There are imaginary modes at 6 of the 6 wavevectors that were calculated. The lowest calculated mode is 532i cm⁻¹ at q = (1/2, 1/2, 0). It has 99% of its kinetic energy on O. O moves furthest. So the crystal, as calculated, would distort at 0 K. But the noise in the force constants is put at 2.39 eV/Å², far above the usual. With a Hubbard U that can mean that the slightest shifts rearrange the electrons, so that the forces aren't proportional to them. The size of that frequency then means little.", "With a Hubbard U, so large an imaginary mode, beside unusually noisy force constants, may mean that the electrons' calculated state is itself unstable, or nearly so, to an order of charges or orbitals that its cell or symmetry leaves out. It then doesn't show that the real crystal distorts. So none of its frequencies counts as a value.", "The remaining notes are on the crystal's structure and ground state.", "The crystal lies 10 meV per atom above another structure of this formula, one from our own calculations in space group P2_1/c.", "The magnetic order is undecided, since the lowest states are too close to rank with confidence."]}, "run_times": {"this_property": ["Our DFT code, r²SCAN+U single point, 70 runs (spin-polarised): from 45 s (40 atoms, 128 k-points) to 44 min (80 atoms, 64 k-points) on 16 vCPUs, summing to 19 h.", "Our DFT code, r²SCAN+U single point, with its SCF unconverged, 6 runs (40 atoms, 128 k-points, spin-polarised): 20 to 60 min each on 16 vCPUs (AMD EPYC), summing to 3.5 h.", "Our DFT code, r²SCAN+U single point, with its SCF unconverged, 2 runs (80 atoms, 64 k-points, spin-polarised): 34 to 67 min each on 32 vCPUs (AMD EPYC).", "Our DFT code, r²SCAN+U single point, 4 runs (spin-polarised): from 17 min (40 atoms, 128 k-points) to 93 min (80 atoms, 64 k-points) on 32 vCPUs, summing to 2.8 h.", "Our DFT code, PBEsol+U single point, 2 runs (40 atoms, 16 k-points, spin-polarised): 29 to 55 s each on 4 vCPUs (AMD EPYC).", "Our DFT code, PBEsol+U single point (40 atoms, 16 k-points, spin-polarised): 30 s on 16 vCPUs (Intel Xeon).", "Our DFT code, PBEsol+U search for the lowest filling of the orbitals (40 atoms, 9 k-points, spin-polarised, light settings): 8.6 min on 4 vCPUs (AMD EPYC).", "Our DFT code, PBEsol+U search for the lowest filling of the orbitals (40 atoms, 9 k-points, spin-polarised, light settings): 10 min on 16 vCPUs (AMD EPYC).", "Our DFT code, PBEsol+U relaxation, 4 runs (40 atoms, spin-polarised): from 1.9 min (36 k-points, 11 steps) to 4.2 min (100 k-points, 10 steps) on 16 vCPUs (AMD EPYC), summing to 12 min.", "Our DFT code, PBEsol+U single point, 2 runs (40 atoms, 16 k-points, spin-polarised): 53 s to 2.8 min each on 16 vCPUs (AMD EPYC).", "Our DFT code, PBEsol+U single point with band energies, 3 runs (40 atoms, 196 k-points, spin-polarised): from 1.8 min (bands at 30 k-points) to 5.5 min (bands at 266 k-points) on 16 vCPUs (AMD EPYC), summing to 9.3 min.", "phonopy, phonon spectrum and thermal properties from given force constants (20 atoms): 2 s on 4 vCPUs (AMD EPYC).", "phonopy, phonon density of states from given force constants (20 atoms): 1 s on 4 vCPUs (AMD EPYC).", "Together these used 508 vCPU-hours."]}}